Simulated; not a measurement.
{"formula": "GaSb", "space_group": "F-43m", "property": "the electronic and static permittivities, Born charges and optical vibrations at Γ", "method": {"name": "the dielectric response, starting from the crystal as relaxed in B3LYP", "program": "our DFT code", "as_run": ["Our DFT code calculated the response to a field and the vibrations at Γ by perturbation theory in B3LYP, for the relaxed crystal."], "in_general": "Perturbation theory gives the electronic permittivity and, except in most magnets, the Born charges. Where it can't take the ground state's functional, another stands in. Harmonic vibrations give the ions' part. Against measurements, r²SCAN's electronic permittivity was typically 5% off (HSE06's 2%), at worst 31% high or 66% low, and the top frequency 3%. Across 120 crystals, r²SCAN's static permittivity was typically 4% off below 20, and 21% above. Our DFT code gives the electrons' response and force constants. A repeat uses VASP. Our own scripts take slopes where runs give only forces or Berry phases, impose symmetry and sum rules, find the modes, and apply Gonze and Lee's formulas."}, "notes": ["Our DFT code calculated the response to a field and the vibrations at Γ by perturbation theory in B3LYP, for the relaxed crystal."], "caution": "Some of these results are doubtful; see the notes after them.", "values": {"electronic_permittivity": null, "static_permittivity": null, "refractive_index": null, "birefringence": null, "lowest_optical_vibration_at_Γ_in_cm⁻¹": null, "highest_vibration_at_Γ_without_the_longitudinal_shift_in_cm⁻¹": null, "highest_vibration_at_Γ_with_the_longitudinal_shift_in_cm⁻¹": null}, "structure": {"cell": {"a": 6.243}, "sites": [["Ga", "4a", 0, 0, 0], ["Sb", "4c", 0.25, 0.25, 0.25]], "relaxed_in": "B3LYP", "starting_structure": "a calculated one from the Materials Project"}, "notes_on_the_results": {"notes": ["This tool's values are printed only as calculated, and are too unsure to count as results. The response to a field didn't converge with the k-points of our usual mesh, nor with those of a finer one.", "Electronic permittivity ε∞, with the ions held: 19.38. Well below the gap and above the vibrations, the mean gives a refractive index of 4.402.", "Born charges in e, as means over directions: Ga +2.29, Sb −2.29.", "Static permittivity, with the ions free and the cell held: 21.5. The ions' part comes from the vibration at 213 cm⁻¹, whose kinetic energy is 64% Ga and 36% Sb.", "Optical vibrations at Γ, without the longitudinal shift, in cm⁻¹: 213* (×3). Those marked * are infrared-active. With the field that a long polar wave brings, the highest frequency in any direction is 224 cm⁻¹."], "on_the_method": {"caveats": ["This tool's values are printed only as calculated, and are too unsure to count as results."]}}, "run_times": {"this_calculation": ["Our DFT code, B3LYP DFPT Γ-point phonons with their ground state (2 atoms, 9×9×9 k-mesh): 1.9 min on 32 vCPUs (AMD EPYC).", "Our DFT code, B3LYP single point (2 atoms, 5×5×5 k-mesh): 8 s on 16 vCPUs (Intel Xeon).", "Our DFT code, B3LYP DFPT permittivity and Born charges with their ground state, 2 runs (2 atoms): 22 s (5×5×5 k-mesh) and 5.4 min (8×8×8 k-mesh) on 16 vCPUs (Intel Xeon).", "Together these used 2.6 vCPU-hours."]}}